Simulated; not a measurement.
{"step": "Si–F + H₂O → Si–OH + HF", "site": "a dangling bond on Si, backed by two O and one Si", "place": "0.9 Å into the amorphous SiO₂ from interface 1, Si(001) under SiO₂", "stack": "SiO₂ on Si(001) (model 2)", "series": ["water at one passivated site (at H134, a dangling bond on Si, backed by two O and one Si) in a stack of SiO₂ on Si(001) (model 2), by the passivant", "the step X–F + H₂O → X–OH + HF (X is the site's own atom), at the dangling bonds in a stack of SiO₂ on Si(001) (model 2)"], "model": "The clean cell has 257 atoms and is 12.2 × 12.2 Å in the plane. It repeats 18 Å of Si and 12 Å of amorphous SiO₂, with no vacuum. In the plane the Si has r²SCAN's lattice constant (a = 5.444 Å). The film is one small, fully bonded network of about 2.2 g/cm³, which stands in for the glass. The channel's atoms with one, two and three bonds to O number 5, 4 and 3 at interface 1, and 3, 4 and 5 at interface 2. The cell is one of 48 networks that were annealed by switching bonds under a model of springs, with six H atoms on chosen sorts of site. The learned potential PET-MAD relaxed the lowest, and r²SCAN chose among eight for a low energy, a clean gap, a small field in the channel and a usual density. The cell was aged until 47 anneals and pushes with PET-MAD proposed nothing that r²SCAN put 0.01 eV lower. r²SCAN then relaxed its atoms and its period. A real interface has many local structures, and this is only one.", "method": "Plane-wave PAW DFT in our DFT code, with waves that fade out about a cutoff of 510 eV and end at 561, the one k-point (¼, ¼, ¼) and 0.01 eV of Gaussian smearing. A model of springs sketched routes for this step, with its possible partners and the sides from which they meet. A learned potential followed those, and proposed 4 routes. The meta-GGA r²SCAN took a single point at each one's top, and relaxed the ends of each, with all atoms free in a fixed lattice. It ran a climbing-image nudged elastic band of five inner images on 2 of them, and the one with about the lowest top is given, with a preference for the named bonds and for low ends. The screened hybrid HSE06 then relaxed that route's ends and band again. The values in the double range-separated hybrid HISS are single points on HSE06's structures. The values in r²SCAN+rVV10 and the GGA RPBE are single points on r²SCAN's structures. The periodic images of each stage's fitted dipole are removed by this study's own model of layered dielectrics. Every functional's start, top and end were solved with a search for lower electronic states. This is one step at one site of one model, and another mechanism can be lower. The energies have no vibrations, tunnelling or temperature.", "known_errors": "Against 10 measured activation energies of H₂'s reaction with dangling bonds and of the H's loss, with zero-point terms, HSE06 was 0.35 eV off on average (16% of their size). That missed our marks, but beat predicting no change between like cases. The others' mean misses were: HISS 0.36 eV (17%), r²SCAN 0.39 eV (18%). At the Si and Ge of a channel, its barriers counted from H₂ in the gas were on average 0.33 eV too low (21%), and its energies to free an H atom 0.48 eV too high (18%). Some of the measured barriers count from H₂ dissolved in the oxide, which could move that first error by 0.1 eV (6%) either way. Those are all in Si, SiGe, SiC or SiO₂, and no other material's, passivant's or step's energy was checked. In 162 cases drawn at random, a wider search from another seed found a top over 0.1 eV lower in r²SCAN for 11, by up to 1.05 eV (65% of its barrier). In 124 cases, VASP's r²SCAN barrier on the same structures differed by 0.01 eV on average (0.9%). A site alone was relaxed once from the clean stack's structure, with no search for lower forms. ", "notes": ["In r²SCAN another route's end, with the products placed otherwise, lies 0.21 eV under this one's, so the barrier from there is that much higher."], "conventions": "The reaction energy is the end's less the start's. Each is this route's own local minimum, with the reactants or the products side by side, and their lowest form can lie well under it. Atoms keep their numbers in the clean stack, but for added ones and the site's own H, which follow those, and z runs across the layers. Each near atom is given in one periodic image, so a bond may cross the cell's edge. An IAO charge is an atom's charge in our DFT code's intrinsic atomic orbitals.", "bonds_in_HSE06": {"broken": ["Si133–F258", "O259–H261"], "formed": ["Si133–O259", "F258–H261"]}, "barrier_eV": {"HSE06": 1.42, "HISS": 1.47, "r²SCAN": 1.33, "r²SCAN+rVV10": 1.29, "RPBE": 1.53}, "reverse_barrier_eV": {"HSE06": 1.01, "HISS": 1.06, "r²SCAN": 0.89, "r²SCAN+rVV10": 0.86, "RPBE": 0.96}, "reaction_energy_eV": {"HSE06": 0.41, "HISS": 0.41, "r²SCAN": 0.43, "r²SCAN+rVV10": 0.43, "RPBE": 0.57}, "eV over the neutral passivated site alone and H₂O in the gas": {"start": {"HSE06": -0.08, "HISS": -0.11, "r²SCAN": -0.26, "r²SCAN+rVV10": -0.44, "RPBE": 0.15}, "top": {"HSE06": 1.34, "HISS": 1.36, "r²SCAN": 1.07, "r²SCAN+rVV10": 0.85, "RPBE": 1.68}, "end": {"HSE06": 0.33, "HISS": 0.3, "r²SCAN": 0.17, "r²SCAN+rVV10": -0.02, "RPBE": 0.72}}, "agreement_of_the_functionals": {"spread_of_the_barrier": "0.24 eV, or 17% of HSE06's barrier", "all_give_the_reaction_energy_one_sign": true}, "paths": {"HSE06": {"distance_along_it_angstrom": [0.0, 1.71, 2.99, 5.3, 7.58, 9.48, 11.26], "uncorrected_energy_eV": [0.0, 0.06, 0.06, 0.73, 1.42, 0.74, 0.41], "lengths_angstrom": {"Si133–F258": [1.6, 1.6, 1.6, 1.63, 2.24, 3.36, 3.76], "Si133–O259": [4.27, 3.7, 3.6, 2.58, 1.82, 1.67, 1.65], "F258–H261": [3.06, 2.61, 2.48, 2.22, 1.43, 0.96, 0.94], "O259–H261": [0.96, 0.96, 0.96, 0.96, 1.03, 1.46, 1.57]}}, "r²SCAN": {"distance_along_it_angstrom": [0.0, 1.82, 3.29, 5.5, 7.56, 9.42, 11.19], "uncorrected_energy_eV": [0.0, 0.07, 0.08, 0.8, 1.33, 0.71, 0.43], "lengths_angstrom": {"Si133–F258": [1.6, 1.61, 1.61, 1.66, 2.24, 3.34, 3.81], "Si133–O259": [4.37, 3.61, 3.43, 2.3, 1.83, 1.67, 1.65], "F258–H261": [3.1, 2.43, 2.37, 2.22, 1.45, 0.97, 0.95], "O259–H261": [0.96, 0.96, 0.96, 0.96, 1.03, 1.45, 1.58]}}}, "hydrogen's_vibrations_in_r²SCAN": {"moving_atoms_with_all_others_held": ["H261"], "harmonic_modes_per_cm": {"start": [263, 1121, 3724], "top": [887, 1184, 2676], "end": [666, 870, 3336]}, "note": "The top's unstable mode needs atoms that are held here, so it isn't among these, and the top's zero-point term keeps a mode too many.", "zero_point_energy_to_add_eV": {"barrier": {"H": -0.022, "D": -0.016}, "reverse_barrier": {"H": -0.008, "D": -0.006}, "reaction_energy": {"H": -0.015, "D": -0.01}}}, "rates": {"about": "Estimates as (kT/h) exp(−barrier/kT), with any zero-point term above, and with no entropy or tunnelling. They are for atoms that already lie as at that end, so the supply of a reactant isn't in them. A barrier under 0.15 eV has none, nor has a path with no top between its ends, or an end that is held or that lies over a dip. The isotope ratio is from the harmonic partition functions of the modes above. An error of 0.1 eV is a factor of 18 at 125 °C, and of 6 at 400 °C.", "forward at 125 °C": {"log10_per_second": {"HSE06": -4.8, "HISS": -5.4, "r²SCAN": -3.6, "r²SCAN+rVV10": -3.1, "RPBE": -6.2}, "spread_in_decades": 3.1, "rate_over_that_with_D_for_every_moving_H": 1.4}, "forward at 400 °C": {"log10_per_second": {"HSE06": 2.7, "HISS": 2.3, "r²SCAN": 3.4, "r²SCAN+rVV10": 3.7, "RPBE": 1.9}, "spread_in_decades": 1.8, "rate_over_that_with_D_for_every_moving_H": 1.3}, "reverse at 125 °C": {"log10_per_second": {"HSE06": 0.2, "HISS": -0.4, "r²SCAN": 1.8, "r²SCAN+rVV10": 2.1, "RPBE": 0.9}, "spread_in_decades": 2.5, "rate_over_that_with_D_for_every_moving_H": 1.1}, "reverse at 400 °C": {"log10_per_second": {"HSE06": 5.6, "HISS": 5.3, "r²SCAN": 6.5, "r²SCAN+rVV10": 6.8, "RPBE": 6.0}, "spread_in_decades": 1.5, "rate_over_that_with_D_for_every_moving_H": 1.1}}, "electrons_in_HSE06": {"gap of Si, eV": 1.13, "start": {"iao_charges": {"F258": -0.55, "O259": -0.8, "H260": 0.39, "H261": 0.4, "Si133": 1.52}, "localised orbitals over the valence edge of Si": [{"eV": -3.03, "spin": "both", "filling": 1.0, "largest_shares": {"O259": 0.62}}]}, "top": {"iao_charges": {"F258": -0.62, "O259": -0.67, "H260": 0.43, "H261": 0.43, "Si133": 1.44}}, "end": {"iao_charges": {"F258": -0.54, "O259": -0.82, "H260": 0.39, "H261": 0.45, "Si133": 1.47}}}, "ends_in_HSE06": {"start": [{"atom": "F258", "bonds_angstrom": {"Si133": 1.597}}, {"atom": "O259", "bonds_angstrom": {"H261": 0.958, "H260": 0.959}, "bond_angles_degrees": [104.6]}, {"atom": "H260", "bonds_angstrom": {"O259": 0.959}}, {"atom": "H261", "bonds_angstrom": {"O259": 0.958}}, {"atom": "Si133", "bonds_angstrom": {"F258": 1.597, "O234": 1.627, "O215": 1.63, "Si126": 2.445}, "bond_angles_degrees": [101.9, 103.0, 105.5, 110.4, 116.5, 117.3]}], "end": [{"atom": "F258", "bonds_angstrom": {"H261": 0.945}}, {"atom": "O259", "bonds_angstrom": {"H260": 0.974, "Si133": 1.647}, "bond_angles_degrees": [116.7]}, {"atom": "H260", "bonds_angstrom": {"O259": 0.974}}, {"atom": "H261", "bonds_angstrom": {"F258": 0.945}}, {"atom": "Si133", "bonds_angstrom": {"O234": 1.625, "O215": 1.641, "O259": 1.647, "Si126": 2.456}, "bond_angles_degrees": [103.2, 104.7, 105.0, 110.8, 115.6, 115.9]}]}, "near_atoms_in_HSE06_angstrom": {"start": {"H261": [1.7, -0.74, 2.39], "O259": [2.32, -1.45, 2.25], "F258": [0.31, -0.38, -0.31], "H260": [1.79, -2.25, 2.32], "Si133": [0.6, -1.19, -1.65], "O244": [0.36, 2.23, -0.71], "O234": [-0.4, -2.46, -1.5], "Si146": [-0.68, 2.09, -1.94], "O215": [2.16, -1.66, -1.54], "O197": [-2.16, 2.17, 1.28], "O243": [-2.58, -2.26, 0.0], "Si9": [-1.29, -3.18, -0.33], "Si126": [0.05, 0.43, -3.4], "O220": [-2.17, 1.85, -1.33], "Si140": [1.43, 3.14, 0.06], "O211": [3.22, 0.65, -1.8], "O233": [-3.46, 0.2, 0.23], "H141": [1.25, 3.02, 1.51], "O246": [-0.38, -3.56, 0.96], "O200": [2.95, 2.73, -0.32], "Si153": [3.57, -0.87, -1.42], "O203": [-0.37, -0.64, 4.02], "O245": [-0.99, 1.87, 3.67], "O250": [1.5, 1.11, 3.82], "O225": [4.36, -0.84, -0.03], "Si158": [0.02, 0.87, 4.41], "Si2": [0.66, -4.76, 1.33], "O240": [4.02, 1.23, 2.86], "O216": [1.55, -4.3, 2.61], "Si130": [3.02, 1.57, 4.08], "O256": [1.18, -2.87, -4.55], "O222": [5.63, -0.88, 2.21], "Si148": [2.72, -4.74, 3.67], "O218": [4.11, -4.26, 3.07]}, "top, those over 0.1 Å from the start": {"H261": [0.0, 0.0, 0.0], "O259": [0.92, -0.46, -0.02], "F258": [-1.09, -0.02, -0.92], "H260": [1.62, 0.2, 0.03], "O244": [0.3, 2.22, -0.62], "O234": [-0.28, -2.45, -1.36], "O215": [2.23, -1.72, -1.76], "O220": [-2.28, 2.18, -1.36], "Si140": [1.36, 3.22, 0.06], "O211": [3.13, 0.64, -1.62], "O233": [-3.58, 0.3, 0.11], "H141": [1.21, 3.14, 1.52], "O246": [-0.43, -3.56, 1.04], "Si153": [3.6, -0.89, -1.52], "O225": [4.33, -0.99, -0.09]}, "end, those over 0.1 Å from the start": {"H261": [-0.42, -0.54, 0.95], "O259": [0.56, -0.34, -0.27], "F258": [-1.11, -0.59, 1.6], "H260": [0.63, 0.63, -0.33], "O215": [2.19, -1.74, -1.73], "O243": [-2.66, -2.31, -0.07], "O203": [-0.31, -0.66, 4.14], "O225": [4.26, -0.95, -0.05]}}, "other_routes_in_r²SCAN": ["Its top lies 0.02 eV over the given one's."], "run_times": ["r²SCAN relaxation in our DFT code (257 atoms): 65 s on 16 vCPUs (AMD EPYC).", "r²SCAN single point with a search for lower states in our DFT code, 5 runs (257 to 260 atoms): 110 to 258 s each on 16 vCPUs (AMD EPYC, AMD EPYC 9755, Intel Xeon).", "sketches of the reaction's routes from a model of springs: 5 s on 2 vCPUs (AMD EPYC).", "searches for saddles and their ends with a learned potential, and not DFT (260 atoms): 83 s on one shared H100.", "r²SCAN single point in our DFT code, 4 runs (260 atoms): 34 to 101 s each on 16 vCPUs (AMD EPYC 9755, AMD EPYC 9R45, Intel Xeon 6975P-C).", "r²SCAN relaxation of a reaction's end in our DFT code, 9 runs (257 to 260 atoms): 67 to 337 s each on 16 vCPUs (AMD EPYC, AMD EPYC 9755, Intel Xeon).", "r²SCAN elastic band in our DFT code, 2 runs (260 atoms): 1,291 to 1,815 s each on 16 vCPUs (Intel Xeon).", "HSE06 relaxation in our DFT code (257 atoms): 22 s on one H200.", "HSE06 single point with a search for lower states in our DFT code, 2 runs (257 atoms): 37 s each on one H200.", "HSE06 relaxation of a reaction's end in our DFT code, 2 runs (260 atoms): 592 to 614 s each on 16 vCPUs (AMD EPYC 9755).", "HSE06 elastic band in our DFT code (260 atoms): 2,727 s on 32 vCPUs (AMD EPYC).", "HSE06 single point with a search for lower states in our DFT code, 3 runs (260 atoms): 609 to 1,066 s each on 32 vCPUs (AMD EPYC).", "HSE06 relaxation of a reaction's end in our DFT code (257 atoms): 14 s on one H200.", "HISS single point with a search for lower states in our DFT code, 3 runs (260 atoms): 559 to 1,047 s each on 32 vCPUs (AMD EPYC, Intel Xeon).", "HISS single point with a search for lower states in our DFT code, 2 runs (257 atoms): 46 to 47 s each on one H200.", "RPBE single point with a search for lower states in our DFT code, 5 runs (257 to 260 atoms): 78 to 182 s each on 16 vCPUs (AMD EPYC, Intel Xeon).", "r²SCAN+rVV10 single point with a search for lower states in our DFT code, 5 runs (257 to 260 atoms): 133 to 292 s each on 16 vCPUs (AMD EPYC, Intel Xeon).", "r²SCAN displacements of hydrogen in our DFT code, 3 runs (260 atoms): 170 to 339 s each on 16 vCPUs (AMD EPYC, AMD EPYC 9755, Intel Xeon)."]}